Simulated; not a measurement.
{"formula": "RhCuZn4", "space_group": "Cmcm", "property": "electric field gradients and quadrupole couplings", "method": {"name": "r²SCAN", "program": "dft", "known_error": "In our tests on 74 crystals, 83 quadrupole couplings of various elements lay typically 10% from the measured ones, and within 25% four times in five, though small ones can be far off."}, "notes": ["The gradients are for atoms at rest. Vzz is the tensor's principal value of largest size. A coupling is the size of eQVzz/h, for the isotope's tabulated quadrupole moment Q (Stone, IAEA, INDC(NDS)-0833, 2021). A site's number counts its element's sites in the structure's order."], "caution": "Some of these results are doubtful; see the notes after them.", "structure": {"cell": {"a": 3.783, "b": 11.225, "c": 7.479}, "sites": [["Rh", "4c", 0, 0.1601, 0.25], ["Cu", "4c", 0, 0.8385, 0.25], ["Zn", "4a", 0, 0, 0], ["Zn", "4c", 0, 0.4999, 0.25], ["Zn", "8f", 0, 0.3273, 0.5003]], "relaxed_in": "r²SCAN", "starting_structure": "a calculated one from the Alexandria database"}, "values": {"sites": {"Rh": {"Vzz_1e21_V_per_m2": 1.69, "asymmetry": 0.37}, "Cu": {"Vzz_1e21_V_per_m2": 2.16, "asymmetry": 0.11, "Vzz_axis": "along c", "isotope": "63Cu", "quadrupole_coupling_size_MHz": 11.5, "highest_NQR_line_MHz": 5.75}, "Zn1": {"Vzz_1e21_V_per_m2": -5.52, "asymmetry": 0.33, "isotope": "67Zn", "quadrupole_coupling_size_MHz": 16.3, "highest_NQR_line_MHz": 4.79}, "Zn2": {"Vzz_1e21_V_per_m2": 3.63, "asymmetry": 0.55, "isotope": "67Zn", "quadrupole_coupling_size_MHz": 10.7, "highest_NQR_line_MHz": 3.05}, "Zn3": {"Vzz_1e21_V_per_m2": 3.32, "asymmetry": 0.78, "isotope": "67Zn", "quadrupole_coupling_size_MHz": 9.78, "highest_NQR_line_MHz": 2.68}}}, "ground_state": {"method": "r²SCAN", "program": "dft", "energy_above_hull_meV_per_atom": 59, "magnetic_order": "none"}, "notes_on_the_results": {"notes": ["By Löwdin's projections, Cu's d orbitals hold 9.81 electrons, and dxy + dx²−y² − (dxz + dyz)/2 − dz² is −0.01, with z along the axis of Vzz. These counts move charge from anions to cations, so they compare only between sites with like neighbours, and to about 0.03 electron. A positive imbalance makes Vzz more positive, but uneven p orbitals, which aren't counted, often outweigh it.", "At Rh, Zn1, Zn2 and Zn3, a coarser mesh of k-points may change the gradient by up to a quarter, or by 0.04 × 10²¹ V/m² where it is small."]}, "run_times": {"this_property": ["r²SCAN single point with electric field gradients, 2 runs (12 atoms): 15 s (600 k-points) and 21 s (1,152 k-points) on 16 vCPUs (AMD EPYC).", "r²SCAN single point (12 atoms, 600 k-points): 19 s on 16 vCPUs (AMD EPYC).", "Together these used 15 vCPU-minutes."]}}